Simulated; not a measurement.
{"formula": "RbYSeS", "space_group": "P6_3mc", "property": "effective masses", "method": {"name": "r²SCAN+rVV10 without spin–orbit coupling or phonons, as the bare bands' conductivity masses, averaged over each edge's carriers at 300 K", "program": "The DFT code and BoltzTraP2 26.3.1", "known_error": "In our tests against HSE06 with spin–orbit coupling, r²SCAN's mean masses were 8% off for the electrons of 12 semiconductors and 13% off for the holes of nine, which were mostly too light."}, "notes": ["A carrier's mass is the harmonic mean over directions.", "The distance to the next band is the least at one k-point, among the states within 0.1 eV of the edge.", "Spin–orbit coupling splits a degenerate valence top, and can make the holes' density-of-states mass lighter.", "Values are capped at 50 mₑ. A heavier mass is only rough, and the interpolation's noise can make it far too light.", "The remaining notes are on the crystal's structure and ground state.", "The gap in r²SCAN+rVV10 is typically 20 to 30% too narrow, by our tests."], "structure": {"cell": {"a": 4.115, "c": 15.536}, "sites": [["Rb", "2b", "1/3", "2/3", 0], ["Y", "2a", 0, 0, 0.2422], ["Se", "2b", "1/3", "2/3", 0.3456], ["S", "2b", "1/3", "2/3", 0.6497]], "relaxed_in": "r²SCAN+rVV10", "starting_structure": "a calculated one from the Open Quantum Materials Database"}, "values": {"electron_mass_mₑ": 0.58, "electron_masses_by_direction_mₑ": {"in the ab plane": 0.54, "along c": 0.68}, "electron_density_of_states_mass_mₑ": 1.4, "effective_density_of_conduction_states_at_300_K_per_cm3": 4e+19, "conduction_bottom_at": "M", "distance_to_the_next_conduction_band_eV": 0.22, "hole_mass_mₑ": 1.0, "hole_masses_by_direction_mₑ": {"in the ab plane": 0.67, "along c": "over 50"}, "hole_density_of_states_mass_mₑ": 3.3, "effective_density_of_valence_states_at_300_K_per_cm3": 1.5e+20, "valence_top_at": "Γ", "distance_to_the_next_valence_band_eV": 0.0}, "ground_state": {"method": "r²SCAN+rVV10", "program": "dft", "energy_above_hull_meV_per_atom": 7, "magnetic_order": "none"}, "notes_on_the_results": {"notes": ["Holes, whose edge lies at Γ: 0.67 mₑ in the ab plane and over 56 along c, with a harmonic mean of 1.00. Their density-of-states mass, with all bands and valleys, is 3.31 mₑ. Two bands meet at the edge, to within 5 meV."]}, "run_times": {"this_property": ["r²SCAN+rVV10 single point with band energies, 2 runs (8 atoms, 72 k-points): 16 s (bands at 28 k-points) and 21 s (bands at 54 k-points) on 4 vCPUs (Intel Xeon).", "r²SCAN+rVV10 single point with band energies, 4 runs (8 atoms, 72 k-points): from 9 s (bands at 124 k-points) to 19 s (bands at 320 k-points) on 16 vCPUs (Intel Xeon), summing to 59 s.", "BoltzTraP2, band interpolation and Boltzmann transport (8 atoms, 7 bands, 338 irreducible k-points): 28 s on 4 vCPUs (AMD EPYC).", "Together these used 20 vCPU-minutes."]}}